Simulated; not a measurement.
{"formula": "LiMn3(HSeO3)6(SeO3)2", "space_group": "R-3", "property": "orbital make-up of the electronic states", "method": {"name": "r²SCAN+U (U = 1.7 eV on Mn), with Löwdin's projections of the states", "program": "our DFT code", "known_error": "In our tests on eleven compounds of Cr to Ni, VASP's U, which acts on other orbitals than our DFT code's, gave the d states 1 to 9 points more of the valence edge, in one made the lowest empty state another band's, and moved the d states' centre up by up to 0.4 eV and the anion's p down by up to 0.6 in the five where those were compared, while another choice of orbitals often changes a share by 10 to 60% of itself."}, "notes": ["Our DFT code projects the states on free atoms' orbitals, made orthogonal by Löwdin's method, and our own script averages over energy, so counts and shares are approximate.", "A shell's centre is the mean energy of the middle 80% of its filled states, over all its element's atoms, and its marks are the means around their 10% and 90% points. Its count includes its share of the bonds, so a formally empty shell has one too.", "Energies are from the valence-band top, and states are counted down to −12 eV. A shell may have gaps between its marks, so its centre is a mean and needn't be a level. Weight in a distant band can pull a mark far out, and the centre too.", "The U lowers the filled states of the shell that it acts on and raises the empty ones, so these figures depend on its size.", "The shares of the highest filled and the lowest empty state are means over any states that are degenerate with them. Those within 0.3 eV can differ, since a flatter band nearby can outweigh that state.", "The rest of the states lies in shells that aren't named, such as most elements' outer s, or in no orbital, as between the atoms. Most metals' empty p shells aren't projected on, so their neighbours' counts and shares take in part of that weight.", "These states are calculated without spin–orbit coupling, which would split Se 4p.", "The remaining notes are on the crystal's structure and ground state.", "In our tests on oxides, the gap in r²SCAN with a U missed measured ones by 0.5 eV on average, and was about as often too wide as too narrow.", "r²SCAN+U can choose the wrong magnetic order, or give one to a crystal that really has none."], "caution": "Some of these results are doubtful; see the notes after them.", "structure": {"cell": {"a": 11.136, "c": 14.955}, "sites": [["Li", "3a", 0, 0, 0], ["Mn", "9e", 0.5, 0, 0], ["H", "18f", 0.0869, 0.2571, 0.9086], ["Se", "6c", 0, 0, 0.3294], ["Se", "18f", 0.0368, 0.2844, 0.1182], ["O", "18f", -0.0009, 0.2758, 0.2269], ["O", "18f", 0.0117, 0.745, 0.2546], ["O", "18f", 0.0537, 0.1528, 0.3849], ["O", "18f", 0.072, 0.8902, 0.9182]], "relaxed_in": "r²SCAN+U (U = 1.7 eV on Mn)", "starting_structure": "a measured one from the Crystallography Open Database"}, "values": {"filled_shells": {"Mn 3d": {"electrons_per_atom": 4.9, "centre_eV": -3.32, "lower_mark_eV": -5.8, "upper_mark_eV": -0.7}, "H 1s": {"electrons_per_atom": 0.4, "centre_eV": -6.87, "lower_mark_eV": -10.8, "upper_mark_eV": -2.9}, "Se 4p": {"electrons_per_atom": 2.1, "centre_eV": -5.19, "lower_mark_eV": -7.4, "upper_mark_eV": -1.6}, "O 2p": {"electrons_per_atom": 4.9, "centre_eV": -3.35, "lower_mark_eV": -7.1, "upper_mark_eV": -1.1}}, "shares_within_0.3_eV_of_the_valence_band_top_percent": {"O 2p": 57, "Mn 3d": 37, "Se 4p": 1, "the rest": 6}, "shares_within_0.3_eV_of_the_conduction_band_bottom_percent": {"Mn 3d": 54, "O 2p": 34, "Se 4p": 3, "the rest": 9}, "shares_of_the_highest_filled_state_percent": {"O 2p": 57, "Mn 3d": 37, "the rest": 6}, "shares_of_the_lowest_empty_state_percent": {"Mn 3d": 55, "O 2p": 30, "Se 4p": 3, "the rest": 11}, "other_spins_edge_below_the_valence_band_top_eV": 0.71, "other_spins_edge_above_the_conduction_band_bottom_eV": 1.74, "top_and_bottom_have_opposite_spins": false}, "ground_state": {"method": "r²SCAN+U", "program": "our DFT code", "energy_above_hull_meV_per_atom": 0, "magnetic_order": "ferromagnetic"}, "notes_on_the_results": {"notes": ["What a shell has below the lowest energy that is counted, as in the 2s bands of N, O and F, is left out, so its count can be short. That limit may run through a band here, so the marks and centres of H 1s may depend on it.", "The remaining notes are on the crystal's structure and ground state.", "The electrons with a U may settle in several states, and this is the lowest that a search found in this cell."]}, "run_times": {"this_property": ["Our DFT code, r²SCAN+U single point with density of states (42 atoms, 3×3×3 k-mesh, 7×7×7 k-mesh for the density of states, spin-polarised): 95 s on 16 vCPUs (AMD EPYC)."]}}